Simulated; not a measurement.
{"about": "The threshold displacement energy is the least kinetic energy that one atom of a crystal has to be given for a defect to be left behind. It decides which ions and electrons damage the crystal in plasma etching, ion implantation and electron microscopy, and it depends strongly on the direction of the kick.", "case": "As, bonded to 4 Ga, in GaAs (zinc blende structure), kicked in one direction (about 3° off [1 1 1], 68° from pointing at a bonded neighbour)", "series": ["Displacing As, bonded to 4 Ga, in GaAs (zinc blende structure), as the kick's direction (indexed in cubic axes) changes", "Displacing an atom X, bonded to 4 A, in crystals AX of the zinc blende structure, with the kick's direction fixed (about 3° off [1 1 1], 68° from pointing at a bonded neighbour), as the crystal changes"], "method": "Born–Oppenheimer molecular dynamics in r²SCAN, in VASP (plane waves to 300 eV, the PAW files Ga, As, one mean-value k-point, no spin, and Gaussian smearing of 0.1 eV), in a cell of 144 atoms at the lattice constants of r²SCAN. One atom of the relaxed crystal is given the kick, and our own velocity Verlet integrator moves the atoms on VASP's forces. Friction on the half of the atoms that lie farthest from the kick stands in for the rest of the crystal. A trajectory ends once every atom is back on a site of its own element, though not necessarily its first one, or once the damage has stopped changing. What is left is then relaxed, and counts as damage if an atom is still out of place and the cell lies over 0.5 eV above the perfect one. The kick is raised in strides of 20%, or more while no atom gets far, and the first stride that leaves damage is halved. Where an atom first went over 1.8 bonds and came back, at under two thirds of the threshold, the kicks 9.5% on either side are tried too.", "limits": "The nuclei are classical and start at rest, with no thermal or zero-point motion, which would blur the threshold. The electrons stay in their lowest state without spin, so excited states and doping play no part. The cell as a whole is neutral, though a vacancy and an interstitial in it can take opposite charges. Damage counts as lasting if it's still there at the end, however small the barrier to its healing, so much of it may not survive at room temperature. A stronger kick doesn't always leave more damage, and a narrow window of damage can be missed between the kicks that were tried, or below them.", "tests_of_the_method": "The cell's size, the friction and the rules for ending a trajectory were tested without DFT, on 180 thresholds in eight classical models of Si, diamond, SiC, GaN, CdTe, quartz and MgO, against longer runs in cells of about 4,000 atoms with no friction, and with the damage relaxed in both. Of the thresholds for any damage, 60% were the same and 86% within 20%, but 8% differed by over a factor of 1.5, and those for a vacancy and an interstitial did about as well. In the same models a search in steps of 9.5% found a lower window of damage in a tenth of the cases, a median 30% lower. The PAW files' errors at short range are from two free atoms' energy in r²SCAN, in VASP at 400 eV, less that with all electrons, in PySCF. Of 24 relaxed vacancy–interstitial pairs that were drawn at random (in Al2O3, AlN, GaAs, Ge, MgO, Si3N4, SiC, SiGe, SiO2), and run for 0.5 ps at about 250 K, 24 lasted. ", "lab_check": "In tetrahedral semiconductors this method passed its check against measurements. It sets r²SCAN's least threshold for a vacancy and an interstitial, over 10 to 16 directions, against one study's least threshold for each atom, as measured by irradiation with electrons: Si in Si, 10.4 against 12.9 eV (−19%, Loferski and Rappaport, Phys. Rev. 111, 432 (1958)); Ge in Ge, 9.52 against 14.5 eV (−34%, Loferski and Rappaport, Phys. Rev. 111, 432 (1958)); C in diamond, 31.1 against 35 eV (−11%, Phys. Rev. B 14, 3690 (1976)); C in SiC (3C), 18 against 21 eV (−14%, Limoge, C. R. Physique 9, 370 (2008)); As in GaAs, 10.4 against 10 eV (+4%, Barry et al., IEEE Trans. Nucl. Sci. 37, 1726 (1990)); P in InP, 10.4 against 8 eV (+30%, Massarani and Bourgoin, Phys. Rev. B 34, 2470 (1986)); Ga in GaN, 23.7 against 19 eV (+25%, IEEE Trans. Nucl. Sci. (2002)). The median error is 19%, against a pass mark of 25%. Of the 13 pairs whose measured values differ by a factor of 1.5 or more, 11 are in the right order, against a mark of 80%, and the error in their log ratios is 32% of those ratios' size, against a mark of 50%. Our rule for an empty site was changed after InP's first results had been seen. That is 7 of the 14 atoms that were planned, and the rest were left out for their cost and their little use in chips. Indium in InP wasn't among them, as its two measurements disagree (3 to 4 eV, and 6.7), but our 10.4 eV is at least 55% over both, and with 6.7 the pairs' order would just miss its mark. Our damage may be among any element and has to last only a picosecond or less, whereas a measurement is put down to one element, and sees only defects that last far longer.", "crystal_in_r²SCAN": {"name": "GaAs (zinc blende structure)", "axes_in_which_directions_are_indexed_Å": {"a": [5.67, 0.0, 0.0], "b": [0.0, 5.67, 0.0], "c": [0.0, 0.0, 5.67]}, "volume_per_atom_Å³": 22.78, "masses_Da": {"Ga": 69.72, "As": 74.92}, "shortest_distance_between_the_supercell's_images_Å": 16.5, "the_struck_atom's_bonds_Å": {"Ga": [2.46, 2.46, 2.46, 2.46]}, "the_struck_atom's_Bader_charge": -0.66, "mean_Bader_charges": {"Ga": 0.66, "As": -0.66}}, "direction": {"name": "about 3° off [1 1 1], 68° from pointing at a bonded neighbour", "unit_vector": [0.613, 0.577, 0.539], "atoms_near_its_line": [{"element": "Ga", "ahead_Å": 0.71, "aside_Å": 2.35}, {"element": "Ga", "ahead_Å": 0.82, "aside_Å": 2.32}, {"element": "Ga", "ahead_Å": 0.92, "aside_Å": 2.28}, {"element": "As", "ahead_Å": 3.27, "aside_Å": 2.32}, {"element": "As", "ahead_Å": 3.37, "aside_Å": 2.16}, {"element": "Ga", "ahead_Å": 4.09, "aside_Å": 2.32}, {"element": "Ga", "ahead_Å": 4.19, "aside_Å": 2.13}]}, "threshold_displacement_energy_in_r²SCAN": {"for_any_lasting_damage": {"eV": 11.4, "between_eV": [10.9, 11.9]}, "for_a_vacancy_and_an_interstitial": {"eV": 11.4, "between_eV": [10.9, 11.9]}, "about": "Each is the middle of the two kicks that it lies between. The second needs an empty site: one that is left over when as many sites as possible are each given an atom of their own, within 0.8 of their shortest bond, or 0.65 for an atom of another element that has a nearer site. The second is usually sought up to three times the first, or 153 eV. The first also counts switched bonds and swapped atoms, if they cost over 0.5 eV. Either counts damage among any of the crystal's elements, and not only the struck one."}, "kicks_tried_in_r²SCAN": [{"kick_eV": 6.91, "outcome": "no damage: the crystal healed", "farthest_move_of_the_struck_atom_Å": 2.19, "most_kinetic_energy_of_another_atom_eV": 0.9, "fs": 245, "steps": 52, "drift_in_energy_as_percent_of_the_kick": 0.1}, {"kick_eV": 8.29, "outcome": "no damage: the crystal healed", "farthest_move_of_the_struck_atom_Å": 2.42, "most_kinetic_energy_of_another_atom_eV": 0.7, "fs": 252, "steps": 56, "drift_in_energy_as_percent_of_the_kick": -0.1}, {"kick_eV": 9.95, "outcome": "no damage: the crystal healed", "farthest_move_of_the_struck_atom_Å": 2.72, "most_kinetic_energy_of_another_atom_eV": 0.9, "fs": 268, "steps": 61, "drift_in_energy_as_percent_of_the_kick": -0.1}, {"kick_eV": 10.9, "outcome": "no damage: the crystal healed", "farthest_move_of_the_struck_atom_Å": 2.98, "most_kinetic_energy_of_another_atom_eV": 2.2, "fs": 334, "steps": 71, "drift_in_energy_as_percent_of_the_kick": -0.2}, {"kick_eV": 11.9, "outcome": "damage (empty sites: 1 As; atoms between sites or sharing one: 1 As and 1 Ga)", "farthest_move_of_the_struck_atom_Å": 4.56, "most_kinetic_energy_of_another_atom_eV": 0.4, "stored_energy_eV": 6.8, "fs": 718, "steps": 113, "drift_in_energy_as_percent_of_the_kick": 0.2}], "course_of_the_weakest_damaging_kick_in_r²SCAN": {"kick_eV": 11.9, "columns": ["fs", "the struck atom's distance from its site, Å", "its kinetic energy, eV", "the cell's potential energy, eV"], "rows": [[7.1, 0.39, 11.29, 0.62], [9.18, 0.5, 10.98, 0.92], [13.44, 0.72, 10.34, 1.55], [17.84, 0.95, 9.73, 2.12], [27.03, 1.39, 8.59, 3.19], [39.6, 1.95, 6.35, 5.33], [59.28, 2.6, 2.55, 8.73], [95.11, 3.23, 0.69, 9.6], [140.11, 3.72, 0.3, 10.29], [200.11, 3.97, 0.0, 10.27], [305.11, 4.07, 0.05, 9.82], [455.11, 4.06, 0.25, 8.64], [680.11, 4.56, 0.0, 8.49]], "highest_potential_energy": {"eV": 10.69, "as_percent_of_the_kick": 90, "fs": 170.1, "the_struck_atom's_distance_from_its_site_Å": 3.91}, "most_kinetic_energy_of_another_atom": {"element": "Ga", "eV": 0.4, "fs": 365.1}, "closest_approaches_Å": {"As–As": 2.34, "As–Ga": 2.22, "Ga–Ga": 2.43}, "error_of_the_PAW_files_for_two_free_atoms_that_close_as_percent_of_the_kick": "No two atoms came within the range that was tested."}, "what_it_leaves_in_r²SCAN": {"kick_eV": 11.9, "the_struck_atom_ends": "sharing a site of Ga with an atom of Ga, 4.2 Å from its start", "empty_sites": [{"element": "As", "from_the_struck_atom's_site_Å": 0.0}], "atoms_out_of_place": 2, "those_atoms": [{"atom": "the struck As (number 1)", "moved_Å": 4.17, "nearest_site": "Ga", "from_that_site_Å": 1.49, "from_the_nearest_empty_site_or_its_periodic_image_Å": 4.17, "shares_that_site_with_number": 58, "neighbours_Å": [["Ga", 2.31], ["As", 2.42], ["As", 2.44], ["Ga", 2.94]]}, {"atom": "another Ga (number 58)", "moved_Å": 0.94, "nearest_site": "Ga", "from_that_site_Å": 0.94, "from_the_nearest_empty_site_or_its_periodic_image_Å": 5.58, "shares_that_site_with_number": 1, "neighbours_Å": [["As", 2.31], ["As", 2.34], ["As", 2.38]]}], "atoms_that_took_a_like_atom's_site": 0, "stored_energy_eV": 6.8, "stored_as_percent_of_the_kick": 57}, "energies_by_method": {"about": "Single points in VASP, without spin, on the r²SCAN structures from the kick of 11.9 eV, each less the perfect cell's energy in the same method. They show how far the methods agree on the energies behind the threshold, and aren't thresholds themselves.", "potential_energy_of_its_highest_frame": {"r²SCAN": {"eV": 10.69}, "PBEsol": {"eV": 9.04, "percent_over_r²SCAN": -15.5}, "RPBE": {"eV": 9.19, "percent_over_r²SCAN": -14.0}, "HSE06": {"eV": 11.01, "percent_over_r²SCAN": 3.0}, "with_other_settings": {"r²SCAN on four k-points": {"eV": 10.63, "percent_over_r²SCAN": -0.5}}, "the_methods_agree_on_its_sign": true}, "energy_stored_in_the_relaxed_damage": {"r²SCAN": {"eV": 6.8}, "PBEsol": {"eV": 5.75, "percent_over_r²SCAN": -15.4}, "RPBE": {"eV": 5.77, "percent_over_r²SCAN": -15.2}, "HSE06": {"eV": 6.9, "percent_over_r²SCAN": 1.4}, "with_other_settings": {"r²SCAN on four k-points": {"eV": 6.77, "percent_over_r²SCAN": -0.4}}, "the_methods_agree_on_its_sign": true}, "spin": "In r²SCAN, a start from parallel moments on the atoms around the damage finds no lower state with spin."}, "projectiles_from_r²SCAN's_threshold_for_any_damage": {"about": "The least energy with which each could hand a free atom of this element 11.4 eV, in one head-on collision. These aren't a real ion's thresholds: it loses energy on its way in and pushes on several atoms at once, but in a compound can hand on more by way of another element's atom.", "ions_eV": {"H": 218.0, "He": 59.2, "B": 25.9, "F": 17.7, "Ar": 12.6, "As": 11.4, "Xe": 12.3}, "electron_keV": 301.0}, "further_tests": ["In one r²SCAN trajectory at about 240 K, the relaxed damage from the kick of 11.9 eV was still there after 0.5 ps."], "structures": {"about": "Lengths are in Å, positions are Cartesian, and atoms are counted from 0.", "primitive_cell": {"symbols": ["Ga", "As"], "cell": [[0.0, 2.8349, 2.8349], [2.8349, 0.0, 2.8349], [2.8349, 2.8349, 0.0]], "positions": [[0.0, 0.0, 0.0], [1.4174, 1.4174, 1.4174]]}, "struck_atom_of_the_primitive_cell": 1, "supercell_in_primitive_vectors": [[-5, 2, 2], [-2, 5, -1], [2, 1, -5]], "struck_atom_of_the_supercell": {"number": 1, "starts_at": [15.592, -9.922, -1.417]}, "supercell_after_the_kick_of_11.9_eV": {"symbols": ["Ga", "As", "Ga", "As", "Ga", "As", "Ga", "As", "Ga", "As", "Ga", "As", "Ga", "As", "Ga", "As", "Ga", "As", "Ga", "As", "Ga", "As", "Ga", "As", "Ga", "As", "Ga", "As", "Ga", "As", "Ga", "As", "Ga", "As", "Ga", "As", "Ga", "As", "Ga", "As", "Ga", "As", "Ga", "As", "Ga", "As", "Ga", "As", "Ga", "As", "Ga", "As", "Ga", "As", "Ga", "As", "Ga", "As", "Ga", "As", "Ga", "As", "Ga", "As", "Ga", "As", "Ga", "As", "Ga", "As", "Ga", "As", "Ga", "As", "Ga", "As", "Ga", "As", "Ga", "As", "Ga", "As", "Ga", "As", "Ga", "As", "Ga", "As", "Ga", "As", "Ga", "As", "Ga", "As", "Ga", "As", "Ga", "As", "Ga", "As", "Ga", "As", "Ga", "As", "Ga", "As", "Ga", "As", "Ga", "As", "Ga", "As", "Ga", "As", "Ga", "As", "Ga", "As", "Ga", "As", "Ga", "As", "Ga", "As", "Ga", "As", "Ga", "As", "Ga", "As", "Ga", "As", "Ga", "As", "Ga", "As", "Ga", "As", "Ga", "As", "Ga", "As", "Ga", "As"], "cell": [[11.3395, -8.5046, -8.5046], [11.3395, -8.5046, 8.5046], [-11.3395, -8.5046, 8.5046]], "positions": [[14.5, -10.98, -2.96], [18.63, -7.85, 0.56], [14.13, -14.11, -0.01], [15.51, -12.73, 1.46], [14.21, -16.98, 2.79], [15.61, -15.57, 4.24], [17.01, -14.12, 2.83], [18.44, -12.71, 4.24], [14.19, -19.84, 5.65], [15.6, -18.43, 7.08], [8.5, -8.5, -5.66], [9.94, -7.09, -4.24], [8.52, -11.34, -2.85], [9.93, -9.93, -1.42], [11.39, -8.51, -2.82], [12.94, -7.29, -1.34], [8.51, -14.15, 0.0], [9.93, -12.75, 1.41], [11.39, -11.34, -0.01], [12.74, -9.95, 1.48], [8.46, -17.03, 2.83], [9.88, -15.64, 4.28], [11.29, -14.19, 2.86], [12.68, -12.81, 4.33], [14.08, -11.4, 2.92], [15.46, -9.96, 4.37], [8.35, -19.85, 5.69], [10.11, -18.57, 6.95], [11.44, -17.01, 5.59], [12.8, -15.6, 7.08], [14.2, -14.18, 5.67], [15.6, -12.74, 7.09], [8.35, -22.54, 8.49], [9.89, -21.23, 9.89], [5.67, -8.51, -2.86], [7.09, -7.1, -1.44], [2.86, -14.19, -0.02], [4.27, -12.78, 1.42], [5.67, -11.34, 0.01], [7.08, -9.92, 1.44], [8.51, -8.52, 0.0], [9.92, -7.11, 1.42], [2.74, -16.96, 2.73], [4.17, -15.62, 4.17], [5.66, -14.21, 2.83], [7.06, -12.81, 4.28], [8.49, -11.36, 2.86], [9.89, -9.93, 4.28], [11.32, -8.51, 2.87], [12.69, -7.08, 4.3], [5.04, -17.54, 5.51], [6.46, -15.78, 6.86], [8.33, -14.37, 5.72], [9.81, -12.88, 7.12], [11.23, -11.41, 5.71], [12.64, -9.94, 7.12], [5.01, -19.41, 8.5], [6.76, -18.52, 10.03], [9.44, -17.0, 8.55], [10.35, -15.47, 10.13], [0.11, -11.4, 0.02], [1.48, -9.95, 1.45], [2.86, -8.51, 0.01], [4.26, -7.08, 1.42], [5.67, -5.69, -0.02], [7.12, -4.28, 1.36], [-0.04, -14.16, 2.82], [1.4, -12.79, 4.25], [2.87, -11.38, 2.87], [4.26, -9.92, 4.27], [5.67, -8.49, 2.85], [7.06, -7.05, 4.27], [2.79, -14.25, 5.66], [4.12, -12.69, 7.04], [5.65, -11.35, 5.68], [7.07, -9.93, 7.09], [8.46, -8.49, 5.67], [9.8, -7.01, 7.1], [3.12, -17.37, 8.61], [4.17, -15.61, 10.0], [5.44, -14.15, 8.46], [7.03, -12.82, 9.86], [8.46, -11.37, 8.51], [9.87, -9.93, 9.92], [5.52, -17.01, 11.52], [7.09, -15.61, 12.78], [0.13, -5.58, -0.03], [1.48, -4.18, 1.42], [2.86, -2.77, -0.01], [4.27, -1.38, 1.41], [-2.82, -11.28, 2.81], [-1.39, -9.89, 4.26], [0.22, -8.54, 3.0], [1.54, -7.04, 4.36], [2.85, -5.65, 2.83], [4.28, -4.23, 4.21], [-2.82, -14.17, 5.66], [-1.34, -12.83, 7.09], [0.01, -11.36, 5.67], [1.38, -9.88, 7.09], [2.91, -8.49, 5.76], [4.28, -7.04, 7.14], [5.67, -5.58, 5.7], [6.82, -4.01, 7.2], [0.1, -14.3, 8.5], [1.38, -12.76, 9.94], [2.76, -11.3, 8.52], [4.26, -9.93, 9.9], [5.68, -8.49, 8.52], [7.08, -7.05, 9.94], [2.76, -14.18, 11.38], [4.25, -12.78, 12.75], [5.66, -11.37, 11.31], [7.08, -9.94, 12.74], [2.73, -17.02, 14.24], [4.26, -15.62, 15.59], [-0.12, 0.04, -0.02], [1.34, 1.45, 1.34], [-2.85, -5.74, 2.77], [-1.43, -4.27, 4.22], [-0.02, -2.83, 2.82], [1.4, -1.39, 4.19], [-5.66, -11.32, 5.69], [-4.19, -9.92, 7.09], [-2.78, -8.46, 5.69], [-1.36, -7.0, 7.08], [0.1, -5.54, 5.68], [1.61, -4.03, 7.01], [-2.78, -11.38, 8.48], [-1.44, -9.92, 9.92], [-0.03, -8.47, 8.51], [1.39, -7.06, 9.92], [-2.83, -14.17, 11.34], [-1.48, -12.72, 12.79], [-0.04, -11.33, 11.34], [1.47, -9.92, 12.69], [-0.07, -14.15, 14.2], [1.46, -12.79, 15.57], [-5.67, -5.67, 5.68], [-4.25, -4.24, 7.09], [-5.64, -8.51, 8.5], [-4.24, -7.08, 9.9], [-5.63, -11.37, 11.27], [-4.33, -9.91, 12.74]]}}, "run_times": ["r²SCAN relaxation of the crystal's own cell in VASP (2 atoms): 49 s on 16 vCPUs (AMD EPYC).", "r²SCAN relaxation in VASP (144 atoms): 254 s on 32 vCPUs (Intel Xeon).", "a leg of a r²SCAN trajectory in VASP, 7 runs (144 atoms): 809 to 3,745 s each on 32 vCPUs (AMD EPYC, Intel Xeon).", "r²SCAN relaxation after a trajectory, in VASP (144 atoms): 375 s on 32 vCPUs (AMD EPYC).", "single points in VASP (r²SCAN, PBEsol, RPBE), 3 runs (144 atoms): 136 to 275 s each on 32 vCPUs (AMD EPYC, Intel Xeon).", "single point in VASP (r²SCAN), 4 runs (144 atoms): 175 to 268 s each on 32 vCPUs (AMD EPYC, Intel Xeon).", "single points in VASP (r²SCAN, HSE06), 3 runs (144 atoms): 1,026 to 1,364 s each on 32 vCPUs (AMD EPYC, Intel Xeon).", "r²SCAN single point in VASP, with Bader's charges by critic2 (144 atoms): 173 s on 32 vCPUs (AMD EPYC)."]}